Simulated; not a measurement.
{"formula": "K3NaAg2P2", "space_group": "Pm", "property": "orbital make-up of the electronic states", "method": {"name": "r²SCAN+rVV10, with Löwdin's projections of the states", "program": "our DFT code", "known_error": "In our tests on 61 crystals, our DFT code and VASP agreed within 0.05 eV on a centre and 1 point on a share nine times in ten, but another choice of orbitals often changes a share by 10 to 60% of itself, and typically moves a centre by 0.1 eV, or by 0.3 for an early metal's d and 0.7 for a metal's p."}, "notes": ["Our DFT code projects the states on free atoms' orbitals, made orthogonal by Löwdin's method, and our own script averages over energy, so counts and shares are approximate.", "A shell's centre is the mean energy of the middle 80% of its filled states, over all its element's atoms, and its marks are the means around their 10% and 90% points. Its count includes its share of the bonds, so a formally empty shell has one too.", "Energies are from the valence-band top, and states are counted down to −12 eV, or −17 for K 3p and P 3p. A shell may have gaps between its marks, so its centre is a mean and needn't be a level. Weight in a distant band can pull a mark far out, and the centre too.", "The shares of the highest filled and the lowest empty state are means over any states that are degenerate with them. Those within 0.3 eV can differ, since a flatter band nearby can outweigh that state.", "The remaining notes are on the crystal's structure and ground state.", "The gap in r²SCAN+rVV10 is typically 20 to 30% too narrow, by our tests."], "caution": "Some of these results are doubtful; see the notes after them.", "structure": {"cell": {"a": 6.013, "b": 5.771, "c": 6.166, "beta": 102.46}, "sites": [["K", "1a", 0, 0, 0], ["K", "1a", 0.3503, 0, 0.6671], ["K", "1b", 0.0781, 0.5, 0.3795], ["Na", "1b", 0.7116, 0.5, 0.7045], ["Ag", "2c", 0.544, 0.2498, 0.1976], ["P", "1a", 0.7968, 0, 0.461], ["P", "1b", 0.3053, 0.5, 0.9238]], "relaxed_in": "r²SCAN+rVV10", "starting_structure": "a calculated one from the Open Quantum Materials Database"}, "values": {"filled_shells": {"K 3p": {"electrons_per_atom": 6.0, "centre_eV": -14.41, "lower_mark_eV": -14.6, "upper_mark_eV": -14.1}, "Ag 4d": {"electrons_per_atom": 9.8, "centre_eV": -4.21, "lower_mark_eV": -4.9, "upper_mark_eV": -3.3}, "P 3p": {"electrons_per_atom": 4.5, "centre_eV": -1.19, "lower_mark_eV": -3.8, "upper_mark_eV": -0.3}}, "shares_within_0.3_eV_of_the_valence_band_top_percent": {"P 3p": 78, "Ag 4d": 10, "the rest": 12}, "shares_within_0.3_eV_of_the_conduction_band_bottom_percent": {"P 3p": 9, "Ag 4d": 2, "the rest": 90}, "shares_of_the_highest_filled_state_percent": {"P 3p": 84, "Ag 4d": 9, "the rest": 7}, "shares_of_the_lowest_empty_state_percent": {"P 3p": 5, "Ag 4d": 2, "the rest": 94}}, "ground_state": {"method": "r²SCAN+rVV10", "program": "our DFT code", "energy_above_hull_meV_per_atom": 19, "magnetic_order": "none"}, "notes_on_the_results": {"notes": ["The highest energy at which K 3p holds most of the states is −14.09 eV, and the next band begins 4.20 eV above that.", "The rest of the states lies in shells that aren't named, such as most elements' outer s, or in no orbital, as between the atoms. At the conduction-band bottom it is so large that the named shells are a poor description. Most metals' empty p shells aren't projected on, so their neighbours' counts and shares take in part of that weight."]}, "run_times": {"this_property": ["Our DFT code, r²SCAN+rVV10 single point with density of states (8 atoms, 100 k-points, 900-point k-mesh for the density of states): 56 s on 16 vCPUs (Intel Xeon)."]}}